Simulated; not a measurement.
{"formula": "Rb4LiI5", "space_group": "R-3m", "property": "band gap", "method": {"name": "HSE06, without phonons or spin–orbit coupling, but for the values that name the coupling", "program": "dft"}, "notes": ["HSE06's band edges were sought on its k-mesh, at points where the ground state's bands lie at or near their edges, and where its own levels pointed to a narrower gap. So a place that symmetry doesn't fix is usually taken from those bands, and is only rough.", "The change that spin–orbit coupling makes to the gap is from HSE06 made self-consistent with it.", "Coordinates of k are in the reciprocal axes of the conventional cell."], "values": {"band_gap_eV": 4.71, "gap_type": "indirect, but nearly direct", "valence_top_at": "near k = (0.08, 0.08, 0)", "conduction_bottom_at": "Γ", "least_direct_gap_eV": 4.74, "least_direct_gap_at": "Γ", "band_gap_with_spin_orbit_eV": 4.42, "gap_type_with_spin_orbit": "direct, or nearly so", "least_direct_gap_with_spin_orbit_eV": 4.42}, "structure": {"cell": {"a": 4.908, "c": 63.019}, "sites": [["Rb", "6c", 0, 0, 0.2022], ["Rb", "6c", 0, 0, 0.3935], ["Li", "3a", 0, 0, 0], ["I", "3b", 0, 0, 0.5], ["I", "6c", 0, 0, 0.0956], ["I", "6c", 0, 0, 0.3089]], "relaxed_in": "r²SCAN+rVV10", "starting_structure": "a calculated one from the Alexandria database"}, "ground_state": {"method": "r²SCAN+rVV10", "program": "dft", "energy_above_hull_meV_per_atom": 42, "band_gap_eV": 4.26, "band_gap_with_spin_orbit_eV": 4.0, "magnetic_order": "none"}, "notes_on_the_results": {"notes": ["At their nearest, the two edges' k-points lie 0.20 Å⁻¹ apart."], "on_the_method": {"known_error": "In our tests on ten ionic halides to which it gave 4 to 6 eV, HSE06 was 1.1 to 2.6 eV narrower than the measured band gap."}}, "run_times": {"this_property": ["HSE06 single point with band energies, 2 runs (10 atoms, 16 k-points): 20 s (bands at 1 k-point) and 30 s (bands at 4 k-points) on 16 vCPUs (Intel Xeon).", "HSE06+SOC single point with band energies (10 atoms, 16 k-points, bands at 1 k-point): 85 s on 32 vCPUs (Intel Xeon).", "Together these used 59 vCPU-minutes."]}}